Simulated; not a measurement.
{"formula": "ZrTiI6", "space_group": "C2/m", "property": "electric field gradients and quadrupole couplings", "method": {"name": "r²SCAN+U+rVV10 (U = 1.4 eV on Ti)", "program": "dft", "known_error": "In our tests on 74 crystals, none a known magnet or with a U, 83 quadrupole couplings lay typically 10% from the measured ones, but small ones can be far off, and in four salts with nearly degenerate d orbitals Fe's Mössbauer splittings were mostly 1.6 to 3 times too large."}, "notes": ["The gradients are for atoms at rest. Vzz is the tensor's principal value of largest size. A coupling is the size of eQVzz/h, for the isotope's tabulated quadrupole moment Q (Stone, IAEA, INDC(NDS)-0833, 2021). A site's number counts its element's sites in the structure's order.", "Spin–orbit coupling is left out, which can move the gradients at and beside I. In our tests it moved some heavy elements' by next to nothing, and Bi's in Bi₂Se₃ by over half.", "The gradients are those of the magnetic state, whose order, uneven filling of the orbitals or slight distortion can give a site a gradient or an asymmetry that the structure's symmetry forbids. Where it makes a site's atoms differ, the largest is given. An NQR line leaves out the hyperfine field of that order, which would split it.", "The remaining notes are on the crystal's structure and ground state.", "In our tests on five chlorides and bromides, the gap in r²SCAN with a U was up to 1.5 eV too narrow.", "r²SCAN+U+rVV10 can choose the wrong magnetic order, or give one to a crystal that really has none.", "With a U, an order of the d orbitals can distort a crystal far more than it really does."], "caution": "The crystal's structure or ground state is in some doubt; see the notes after the results.", "values": {"sites": {"Zr": {"Vzz_1e21_V_per_m2": -3.0, "asymmetry": 0.1, "isotope": "91Zr", "quadrupole_coupling_size_MHz": 12.8, "highest_NQR_line_MHz": 3.82}, "Ti": {"Vzz_1e21_V_per_m2": 5.35, "asymmetry": 0.61, "isotope": "49Ti", "quadrupole_coupling_size_MHz": 31.9, "highest_NQR_line_MHz": 6.57}, "I1": {"Vzz_1e21_V_per_m2": -24.1, "asymmetry": 0.53, "Vzz_axis": "along b", "isotope": "127I", "quadrupole_coupling_size_MHz": 401, "highest_NQR_line_MHz": 115}, "I2": {"Vzz_1e21_V_per_m2": -22.5, "asymmetry": 0.61, "Vzz_axis": "at 89° to its shortest bond (to Zr)", "isotope": "127I", "quadrupole_coupling_size_MHz": 374, "highest_NQR_line_MHz": 105}}}, "structure": {"cell": {"a": 7.219, "b": 12.503, "c": 6.771, "beta": 90.21}, "sites": [["Zr", "2a", 0, 0, 0], ["Ti", "2c", 0, 0, 0.5], ["I", "4i", 0.323, 0, 0.2469], ["I", "8j", 0.1597, 0.1617, 0.751]], "relaxed_in": "r²SCAN+U+rVV10 (U = 1.4 eV on Ti)", "starting_structure": "a calculated one from the Open Quantum Materials Database"}, "ground_state": {"method": "r²SCAN+U+rVV10", "program": "dft", "energy_above_hull_meV_per_atom": 0, "magnetic_order": "antiferromagnetic"}, "notes_on_the_results": {"notes": ["By Löwdin's projections, I1's p orbital along the axis of Vzz holds 1.87 electrons, and the two across it 1.71 each on average; I2's p orbital along the axis of Vzz holds 1.86 electrons, and the two across it 1.71 each on average. These counts move charge from anions to cations, so they compare only between sites with like neighbours, and to about 0.03 electron. In our tests an imbalance of under 0.2 electron followed the gradient poorly.", "The remaining notes are on the crystal's structure and ground state.", "The crystal's structure is within 0.1 Å of space group P-31m.", "The crystal's relaxation began in space group P-31m with 8 atoms in the primitive cell, and didn't keep that symmetry.", "The electrons with a U may settle in several states, and this is the lowest that a search found in this cell."]}, "run_times": {"this_property": ["r²SCAN+U+rVV10 single point with electric field gradients (16 atoms, 60 k-points, spin-polarised): 44 s on 16 vCPUs (Intel Xeon).", "r²SCAN+U+rVV10 single point (16 atoms, 60 k-points, spin-polarised): 83 s on 16 vCPUs (Intel Xeon).", "Together these used 34 vCPU-minutes."]}}